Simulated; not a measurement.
{"film": "amorphous In–Zn oxide (In:Zn = 2:1)", "defect": "an oxygen vacancy", "method": "Plane-wave PAW DFT in VASP 6.6.1, with the potentials In_d, Ga_d_GW, Zn, O and H, at 450 eV, in a periodic amorphous cell of about 72 metal atoms, made self-consistent at the one k-point (¼, ¼, ¼). Each run begins with a rough one in PBEsol, which in a charged cell gives a BRMIX warning, as it starts from neutral atoms. Every run is a single point at a structure that r²SCAN relaxed in our DFT code, in a cell that a learned potential had quenched. A defect's structure is a minimum from a search about one site. It needn't be the lowest there, nor its charge the stable one. The cell has one defect for about 100 O, and a uniform background cancels any charge. Its O are matched to the perfect film's by the least movement, which also names any vacant site, and a distance from the defect is from the nearest of that site and its H. The O K edge is the absorption of X-rays by one O's 1s electron, in the dipole approximation, as the mean of three polarisations. The cell is made self-consistent, without spin, with a whole 1s electron or half of one taken from that O and from the cell, in the meta-GGA r²SCAN or LAK. With that density held, the empty levels are found at four special k-points. A line's energy is its level, plus the cost in total energy of the whole hole in the same functional, plus one constant for each method, which puts crystalline ZnO's highest peak at 537.6 eV, the median of seven published spectra, which span 1.1 eV. Lines are Gaussians, 1 eV wide at half height, and there are no vibrations or excitations of a second electron. Everything is for 528 to 548 eV. The edge is where the cross-section first reaches 0.25 Mb, the mean energy is weighted by it, and a peak is a maximum that stands out by 3% of the highest. An initial-state shift is the depth of r²SCAN's 1s level with no hole, less the mean in the perfect cell. For that, the levels of the half of the atoms that lie furthest from the defect are aligned with the perfect cell's. The O is the hydroxyl's, or at a vacancy the one within 4 Å whose level the vacancy changes most, up or down. It's compared with the O at the same site of the perfect film. A film's spectrum would be the mean over all its O. In, Ga and Zn count as bonded to O within 2.65, 2.35 and 2.5 Å, and to H within 2.45, 2.2 and 2.25, and H to O within 1.3.", "film's_making": "The film is modelled by 8 cubic, periodic and stoichiometric cells of 168 atoms, with no surface and no hydrogen of their own. A learned potential cooled each from a melt, at 30 K/ps from 1,900 to 700 K, at no pressure. Most compositions were cooled more slowly, but those like this one then tend to crystallise. r²SCAN relaxed the cells to zero pressure, though a cube keeps a shear stress of about 1 GPa, and aged them: it put a vacancy (neutral, and +2) or a proton at each O, or a hydride beside each metal atom, relaxed, undid that and relaxed again, and kept any form that was over 0.04 eV lower with no O–O or metal–metal bond. A wider search can still find lower ones. A sputtered or ALD film isn't made so, and its structure may differ.", "known_errors": "At three sites in r²SCAN with a whole hole, a 3×3×3 mesh in place of the four k-points changed the cross-section by 1% on average, and moved the edge and peaks by at most 0.1 eV, though a faint peak can come or go. No larger cell was tried, and no second code has repeated a spectrum.", "lab_check": "Six measured peaks of crystalline β-Ga₂O₃, In₂O₃ and Mg(OH)₂ were compared with our nearest ones. On the scale that we had fixed beforehand, from the highest peaks of ZnO and MgO, r²SCAN's with a whole hole were 1.0 eV off on average, or 30% of the peaks' spacing, which misses our bar of 15%. That matched different peaks of MgO, so after seeing the spectra we set the scale here on ZnO alone. On it the miss is 0.5 eV (15%) with a whole hole in either functional, which is no fresh test. Half a hole does as well on the oxides, but gives no separate first peak in the hydroxide. The heights weren't checked, and we found no measured spectrum of a film like these or of a defect.", "series": "O K edges: oxygen vacancies in amorphous In–Zn oxide (In:Zn = 2:1)", "cell": {"name": "cell 5, site 156", "atoms_with_no_defect": "In48 Zn24 O96", "side_Å": 12.98, "film's_density_g/cm³": 6.48}, "charge": "0", "metals_about_the_vacant_site_in_the_perfect_film": "In4", "atoms_within_4_Å_of_the_defect_or_described_below,_by_their_numbers_in_this_cell,_xyz_in_Å": "the vacant site: 0.00 0.00 0.00; In 41: 0.16 -1.05 -0.95; In 31: -1.30 1.35 -0.56; O 147: 2.08 -0.98 -0.10; In 16: 1.83 0.43 1.43; O 98: -0.50 -2.44 0.54; O 148: 0.03 0.51 2.57; In 2: -0.70 -1.45 2.32; O 161: 1.25 2.48 0.86; O 103: -0.49 -1.91 -2.75; O 133: -3.34 0.72 0.24; O 157: -1.81 2.80 0.85; O 110: -0.28 2.99 -1.71; O 117: -2.51 1.18 -2.35; Zn 71: -0.29 3.08 2.02; O 162: -2.73 -0.78 2.37; O 165: -2.95 -2.13 -0.99; Zn 49: -3.63 -1.18 0.58; O 149: 1.15 -2.48 2.79; Zn 50: 0.47 2.10 -3.36; Zn 70: -1.86 -3.53 -0.25", "O": "atom 147", "is": "the most changed O within 4 Å", "neighbours_(and_how_many_O_each_metal_has)": "In at 2.10 Å (3 O), In at 2.10 Å (5 O), In at 2.24 Å (6 O)", "from_the_defect_Å": 2.3, "in_the_perfect_film": "In at 2.16 Å (6 O), In at 2.19 Å (6 O), In at 2.20 Å (6 O), In at 2.39 Å (5 O)", "moved_from_there_Å": 0.51, "initial-state_shift_in_r²SCAN_eV": 0.0, "of_which_the_change_from_the_perfect_film_eV": 0.48, "absorption_in_the_perfect_film": {"cross-section_in_Mb_at_every_0.5_eV_from_528_eV": {"r²SCAN, whole hole": "0.00 0.00 0.00 0.01 0.02 0.08 0.22 0.46 0.69 0.85 0.84 0.73 0.62 0.55 0.53 0.52 0.55 0.65 0.77 0.80 0.73 0.72 0.72 0.70 0.61 0.50 0.47 0.49 0.51 0.44 0.37 0.36 0.33 0.32 0.30 0.28 0.28 0.27 0.28 0.29 0.29", "r²SCAN, half a hole": "0.00 0.00 0.01 0.03 0.07 0.16 0.31 0.49 0.71 0.90 0.92 0.82 0.69 0.59 0.59 0.58 0.63 0.76 0.89 0.88 0.88 0.91 0.92 0.85 0.73 0.64 0.62 0.65 0.62 0.52 0.48 0.44 0.41 0.37 0.34 0.33 0.32 0.32 0.32 0.31 0.31", "LAK, whole hole": "0.00 0.00 0.00 0.01 0.03 0.09 0.24 0.47 0.67 0.82 0.80 0.70 0.62 0.57 0.54 0.52 0.52 0.62 0.75 0.77 0.70 0.68 0.68 0.66 0.60 0.50 0.46 0.48 0.51 0.44 0.36 0.34 0.32 0.31 0.30 0.28 0.27 0.27 0.27 0.28 0.28"}, "peaks_in_eV_(and_Mb)": {"r²SCAN, whole hole": "532.7 (0.87), 537.3 (0.81), 541.9 (0.51)", "r²SCAN, half a hole": "532.8 (0.93), 537.2 (0.90), 538.8 (0.92)", "LAK, whole hole": "532.6 (0.83), 537.3 (0.78), 541.9 (0.51)"}, "edge_eV": {"r²SCAN, whole hole": 531.06, "r²SCAN, half a hole": 530.81, "LAK, whole hole": 531.02}, "mean_energy_eV": {"r²SCAN, whole hole": 538.16, "r²SCAN, half a hole": 538.25, "LAK, whole hole": 538.15}}, "absorption_with_the_defect": {"cross-section_in_Mb_at_every_0.5_eV_from_528_eV": {"r²SCAN, whole hole": "0.00 0.00 0.00 0.01 0.03 0.13 0.37 0.65 0.76 0.74 0.77 0.82 0.74 0.67 0.62 0.57 0.52 0.53 0.64 0.70 0.67 0.62 0.54 0.52 0.46 0.37 0.34 0.31 0.28 0.28 0.28 0.32 0.37 0.41 0.44 0.44 0.42 0.43 0.46 0.47 0.45", "r²SCAN, half a hole": "0.00 0.00 0.01 0.03 0.09 0.23 0.46 0.71 0.83 0.81 0.86 0.92 0.92 0.83 0.73 0.67 0.63 0.70 0.79 0.82 0.82 0.76 0.73 0.66 0.53 0.46 0.42 0.36 0.33 0.32 0.35 0.40 0.44 0.47 0.47 0.45 0.46 0.48 0.52 0.51 0.47", "LAK, whole hole": "0.00 0.00 0.00 0.01 0.04 0.14 0.40 0.66 0.74 0.71 0.75 0.81 0.74 0.66 0.61 0.56 0.52 0.51 0.61 0.65 0.63 0.59 0.52 0.49 0.44 0.37 0.33 0.32 0.29 0.27 0.28 0.31 0.37 0.41 0.44 0.43 0.41 0.43 0.45 0.46 0.43"}, "peaks_in_eV_(and_Mb)": {"r²SCAN, whole hole": "532.1 (0.76), 533.4 (0.82), 537.4 (0.70), 545.2 (0.44)", "r²SCAN, half a hole": "533.7 (0.93), 537.8 (0.82), 544.7 (0.48), 547.2 (0.52)", "LAK, whole hole": "532.0 (0.74), 533.4 (0.81), 537.4 (0.66), 545.1 (0.44), 547.3 (0.46)"}, "edge_eV": {"r²SCAN, whole hole": 530.79, "r²SCAN, half a hole": 530.56, "LAK, whole hole": 530.74}, "mean_energy_eV": {"r²SCAN, whole hole": 538.27, "r²SCAN, half a hole": 538.16, "LAK, whole hole": 538.25}}, "change_from_the_perfect_film_eV": {"edge": {"r²SCAN, whole hole": -0.27, "r²SCAN, half a hole": -0.25, "LAK, whole hole": -0.28}, "mean energy": {"r²SCAN, whole hole": 0.11, "r²SCAN, half a hole": -0.09, "LAK, whole hole": 0.09}}, "run_times": ["r²SCAN ground state, with core levels and field gradients, in VASP, 2 runs (167 to 168 atoms): 782 to 785 s each on 16 vCPUs (AMD EPYC).", "r²SCAN single point with a core hole, and its absorption at that density, in VASP, 2 runs (167 to 168 atoms): 1,299 to 2,272 s each on 16 vCPUs (AMD EPYC).", "r²SCAN single point with half a core hole, and its absorption at that density, in VASP, 2 runs (167 to 168 atoms): 2,382 to 2,766 s each on 16 vCPUs (AMD EPYC, Intel Xeon).", "LAK single point with a core hole, and its absorption at that density, in VASP, 2 runs (167 to 168 atoms): 2,286 to 2,502 s each on 16 vCPUs (AMD EPYC).", "LAK ground state, with core levels and field gradients, in VASP, 2 runs (167 to 168 atoms): 674 to 836 s each on 16 vCPUs (AMD EPYC)."]}